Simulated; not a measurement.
{"formula": "Sm5Ru2", "space_group": "C2/c", "property": "electric field gradients and quadrupole couplings", "method": {"name": "r²SCAN", "program": "our DFT code", "known_error": "In our tests on 74 crystals, 83 quadrupole couplings of various elements lay typically 10% from the measured ones, and within 25% four times in five, though small ones can be far off."}, "notes": ["The gradients are for atoms at rest. Vzz is the tensor's principal value of largest size. A coupling is the size of eQVzz/h, for the isotope's tabulated quadrupole moment Q (Stone, IAEA, INDC(NDS)-0833, 2021). A site's number counts its element's sites in the structure's order.", "In our tests on five metals of lanthanides with 4f in the core, each relaxed in both codes, our DFT code's and VASP's gradients at atoms other than the lanthanide and Pt differed by up to a quarter, and small ones and their asymmetries by more.", "Any hyperfine field from the 4f moments of Sm is left out.", "The remaining notes are on the crystal's structure and ground state.", "Sm is calculated as trivalent, with its 4f electrons held in the core, so their moment and levels are left out. Its PAW file is pslibrary's, regenerated with an added f projector that was set by agreement with VASP."], "values": {"sites": {"Sm1": {"Vzz_1e21_V_per_m2": null}, "Sm2": {"Vzz_1e21_V_per_m2": null}, "Sm3": {"Vzz_1e21_V_per_m2": null}, "Ru": {"Vzz_1e21_V_per_m2": 5.69, "asymmetry": 0.77, "Vzz_axis": "towards a neighbouring Sm", "isotope": "101Ru", "quadrupole_coupling_size_MHz": 63.3, "highest_NQR_line_MHz": 17.4}}}, "structure": {"cell": {"a": 16.18, "b": 6.505, "c": 7.283, "beta": 96.76}, "sites": [["Sm", "4e", 0, 0.0752, 0.25], ["Sm", "8f", 0.0934, 0.3889, 0.9112], ["Sm", "8f", 0.2157, 0.0749, 0.3123], ["Ru", "8f", 0.1111, 0.2174, 0.5729]], "relaxed_in": "r²SCAN", "starting_structure": "a calculated one from the Materials Project"}, "ground_state": {"method": "r²SCAN", "program": "our DFT code", "energy_above_hull_meV_per_atom": 0, "magnetic_order_without_4f_moments": "none"}, "notes_on_the_results": {"notes": ["In 10²¹ V/m², Vzz comes out as −5.8 (asymmetry 0.06) at Sm1, +4.04 (asymmetry 0.51) at Sm2 and −9.52 (asymmetry 0.54) at Sm3. That isn't given as a value, since the 4f electrons are frozen as a round shell, which leaves out their own gradient.", "By Löwdin's projections, Ru's d orbitals hold 7.60 electrons, and dxy + dx²−y² − (dxz + dyz)/2 − dz² is 0.00, with z along the axis of Vzz. These counts move charge from anions to cations, so they compare only between sites with like neighbours, and to about 0.03 electron. A positive imbalance makes Vzz more positive, but uneven p orbitals, which aren't counted, often outweigh it."]}, "run_times": {"this_property": ["Our DFT code, r²SCAN single point with electric field gradients, 2 runs (14 atoms): 23 s (240 k-points) and 31 s (540 k-points) on 16 vCPUs (AMD EPYC).", "Our DFT code, r²SCAN single point (14 atoms, 240 k-points): 20 s on 16 vCPUs (AMD EPYC).", "Together these used 20 vCPU-minutes."]}}